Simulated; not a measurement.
{"formula": "CuH10C10P2O2I", "space_group": "C2", "property": "large polarons", "method": {"name": "r²SCAN+rVV10, by Fröhlich's model and Feynman's solution of it, from the band masses, the Born charges and the vibrations at Γ, with the response to a field in r²SCAN", "program": "dft", "known_error": "In our tests on six simple semiconductors and halides, the electrons' coupling lay within 20% of the value that follows from measurements in five (listed by Devreese, arXiv:cond-mat/0004497) and was half of it in CuCl (whose measured phonon we took from memory), and holes, edges of d or f bands and compounds of Pb, Bi or Po weren't tested."}, "notes": ["Spin–orbit coupling is left out. Where an edge is made of the levels of I, other than s levels, it can change that carrier's mass severalfold, and the other values change with the mass.", "Masses are in electron masses, at the polar phonons' energy from each band edge, and α is the Fröhlich coupling. The model leaves out short-range forces, which can trap a carrier whatever its α.", "Here k is in the reciprocal vectors of the cell that is given.", "The remaining notes are on the crystal's structure and ground state.", "r²SCAN binds monovalent Cu in halides too weakly against divalent Cu and the metal, by 0.3 to 0.5 eV for each Cu atom in our tests against measurement. So it makes the real CuCl, CuBr and CuI unstable, and halides with less Cu too stable.", "r²SCAN+rVV10 puts Cu's and Ag's filled d levels too high, so such a compound's gap is typically 0.6 to 1.1 eV too narrow, and can close."], "caution": "Some of these results are doubtful; see the notes after them.", "values": {"electron_frohlich_coupling": 1.71, "electron_polaron_binding_meV": 56, "electron_polaron_mass_m_e": 5.3, "hole_frohlich_coupling": 1.37, "hole_polaron_binding_meV": 45, "hole_polaron_mass_m_e": 2.4, "mean_longitudinal_polar_phonon_meV": 33}, "structure": {"cell": {"a": 21.268, "b": 7.343, "c": 4.028, "beta": 91.37}, "sites": [["Cu", "2a", 0, 0.0002, 0], ["H", "4c", 0.0609, 0.4568, 0.1776], ["H", "4c", 0.12, 0.8647, 0.6324], ["H", "4c", 0.1587, 0.6186, 0.0729], ["H", "4c", 0.2458, 0.1655, 0.604], ["H", "4c", 0.2475, 0.4727, 0.809], ["C", "4c", 0.0986, 0.3865, 0.0533], ["C", "4c", 0.1538, 0.0985, 0.7557], ["C", "4c", 0.1542, 0.4774, 0.9945], ["C", "4c", 0.2045, 0.2165, 0.7267], ["C", "4c", 0.2049, 0.3948, 0.8417], ["P", "4c", 0.0849, 0.1631, 0.9502], ["O", "4c", 0.1604, 0.9279, 0.6308], ["I", "2b", 0, 0.7652, 0.5]], "relaxed_in": "r²SCAN+rVV10", "starting_structure": "a measured one from the Crystallography Open Database"}, "ground_state": {"method": "r²SCAN+rVV10", "program": "dft", "energy_above_hull_meV_per_atom": 258, "magnetic_order": "none"}, "notes_on_the_results": {"notes": ["ε∞ is 3.52 and ε₀ is 4.04, and 1/ε∞ − 1/ε₀, as a mean over directions, is 0.0377. The longitudinal polar modes that screen most lie between 7 and 151 meV. One mean stands for them only roughly.", "Electrons, at a point near k = (0, 0.41, 0.5): the conductivity mass is 3.8, and α uses ⟨√m⟩² = 3.8. Summed over the polar modes, α is 1.71, and with a mean phonon of 32 meV the length √(ħ/2mω) is 5.6 Å. The polaron is bound by 56.0 meV, and its mass is 5.3. So heavy a carrier, with so short a length, may really be a small polaron, which this model doesn't describe.", "Holes, at the zone-boundary point k = (1, 0, 0): the conductivity mass is 1.4, and α uses ⟨√m⟩² = 3.0. Summed over the polar modes, α is 1.37, and with a mean phonon of 32 meV the length √(ħ/2mω) is 6.3 Å. The polaron is bound by 45.3 meV, and its mass is 2.4. With the band's anisotropy, the coupling adds to the polaron's mass, to first order, as α = 2.68 would in a round band. By direction and band, the masses run from about 0.48 to 77 or more, so one mass stands for them only roughly.", "Each band within 0.12 eV of an edge is calculated out to 0.4 Å⁻¹ from it, and interpolated smoothly between the calculated directions. The conductivity mass is from the carriers' mean squared speed in those bands, by Boltzmann's weights. Their kT is set to two fifths of the phonons' energy, so that a parabolic band's current would be carried at that energy.", "For the coupling and the range of masses, a band is taken as a parabola in each direction, which understates α and the polaron's mass where it flattens further out. Where it doesn't reach the phonons' energy, the parabola is fitted where it comes nearest to that, and is rough. In the coupling, a split-off band counts by its Boltzmann factor at 300 K, or is left out if it's over 0.04 eV away and flat in some direction. A polaron's mass is the conductivity mass times the factor that Feynman's whole solution gives for the ellipsoid that best fits its band."]}, "run_times": {"this_property": ["r²SCAN+rVV10 finite-difference Γ-point phonons with their ground state (26 atoms, 48 k-points): 6.0 min on 16 vCPUs (AMD EPYC).", "r²SCAN DFPT permittivity and Born charges with their ground state (26 atoms, 48 k-points, further k-points of its own for the field's response): 47 s on 16 vCPUs (AMD EPYC).", "r²SCAN+rVV10 single point with band energies, 2 runs (26 atoms, 30 k-points): 17 s (bands at 105 k-points) and 36 s (bands at 196 k-points) on 16 vCPUs (AMD EPYC).", "r²SCAN+rVV10 single point with band energies (26 atoms, 30 k-points, bands at 1 k-point): 20 s on 4 vCPUs (AMD EPYC).", "r²SCAN+rVV10 single point with band energies (26 atoms, 30 k-points, bands at 169 k-points): 87 s on 4 vCPUs (Intel Xeon).", "Together these used 2.2 vCPU-hours."]}}